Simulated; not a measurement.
{"formula": "Sc4Te3Se", "space_group": "Cmmm", "property": "band gap", "method": {"name": "HSE06, without phonons or spin–orbit coupling", "program": "dft", "known_error": "In our tests HSE06 closed several narrow gaps, of up to 0.3 eV, and an optical one of 0.75 eV. A zero can also be false where the real crystal has a lower symmetry."}, "notes": ["The calculation keeps the crystal's symmetry, so it could miss a gap that needs orbitals or charges to order, or atoms to pair."], "values": {"band_gap_eV": 0.0, "band_gap_with_spin_orbit_eV": null}, "structure": {"cell": {"a": 8.182, "b": 11.585, "c": 4.091}, "sites": [["Sc", "4g", 0.218, 0, 0], ["Sc", "4j", 0, 0.2301, 0.5], ["Te", "2c", 0.5, 0, 0.5], ["Te", "4e", 0.25, 0.25, 0], ["Se", "2d", 0, 0, 0.5]], "relaxed_in": "r²SCAN", "starting_structure": "a calculated one from the Alexandria database"}, "ground_state": {"method": "r²SCAN", "program": "dft", "energy_above_hull_meV_per_atom": 73, "band_gap_eV": 0.0, "band_gap_with_spin_orbit_eV": 0.0, "magnetic_order": "none"}, "notes_on_the_results": {"notes": ["HSE06 with spin–orbit coupling wasn't run, since so plain a metal would have no gap with it either."]}, "run_times": {"this_property": ["HSE06 single point with band energies (8 atoms, 105 k-points, bands at 13 k-points): 3.6 min on 16 vCPUs (AMD EPYC)."]}}